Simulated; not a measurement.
{"formula": "CsPr(SeO4)2", "space_group": "P-3", "property": "relaxed structure and formation energy", "method": {"name": "r²SCAN", "program": "our DFT code", "known_error": "On compounds of trivalent lanthanides with 4f in the core in our tests, it missed measured volumes by 1.5% and five formation enthalpies by 0.1 eV per atom on average. Its competing phases and elements may have used any of our builds. Put on one zero, their energies agreed within 0.13 meV per atom in nine of ten, but about one magnetic run in fifty ended in another state."}, "notes": ["A learned potential took the relaxation's first steps, and DFT finished it. No distortion of lower symmetry was looked for, except any that an order of spins or orbitals brings, so the crystal may be unstable against one.", "The hull is built from a list of measured and predicted phases of these elements, in the same method. Most of those were relaxed by a learned potential and then loosely by DFT, which in a few left the potential's cell as it was.", "A label such as O1 counts that element's sites, in the structure's order.", "The formation energy is relative to bcc Cs, double hcp Pr, trigonal Se and O₂ molecules.", "Pr is calculated as trivalent, with its 4f electrons held in the core, so their moment and levels are left out. Its PAW file is pslibrary's, regenerated with an added f projector that was set by agreement with VASP.", "Holding 4f in the core leaves false steps in formation energy from one lanthanide to the next. In our tests against measurement, and relative to La₂O₃, the sesquioxides in plain r²SCAN are bound too weakly by 0.4 eV for each Pr, 0.25 for Nd and 0.1 for Sm, and too strongly by up to 0.1 for Tb to Er and 0.2 for Tm. Gd's and Lu's, with 4f in the valence, are 0.15 and 0.2 too weak on that scale. The steps are smaller in alloys. The energy above the hull mostly cancels these steps. A frozen 4f shell overstates the lanthanides' contraction. In our r²SCAN tests against measured cells, insulators' volumes were typically 2% too large with Pr or Nd and 1 to 2% too small with Dy to Tm, against 0.5% too large with Y, La or Lu. Pr's filled 4f level can really lie above the anions' bands, and narrow the gap greatly. Pr₂O₃'s measured optical gap is 3.9 eV (quoted by Boust et al., arXiv:2110.00400), while in our test HSE06 gave 5.3 with Pr's 4f shell frozen.", "The gap in r²SCAN is usually too narrow, unless a real 4f level lies inside it."], "caution": "Some of these results are doubtful; see the notes after them.", "values": {"formation_energy_eV_per_atom": -1.653, "energy_above_hull_meV_per_atom": 49, "band_gap_eV": 4.94, "gap_is_direct": true, "least_direct_gap_eV": 4.94, "density_g_per_cm3": 3.81, "volume_Å3_per_atom": 20.34, "magnetic_order_without_4f_moments": "none", "dimensions_of_bonding": 3, "is_polar": false, "nearest_neighbours_Å": {"Se–O": 1.62, "Pr–O": 2.38, "Cs–O": 3.33}, "neighbours": {"Cs": "12 O (6 at 3.33 and 6 at 3.56 Å)", "Pr": "6 O at 2.38 Å [PrO₆ octahedron, angles 85 to 95°]", "Se": "4 O (1 at 1.62 and 3 at 1.65 Å) [SeO₄ tetrahedron]", "O1": "1 Se at 1.62 Å and 3 Cs at 3.33 Å", "O2": "1 Se at 1.65 Å, 1 Pr at 2.38 Å and 1 Cs at 3.56 Å"}, "lowest_mixture_of_other_formulas": [{"formula": "Pr2(SeO4)3", "space_group": "R-3c", "share_of_atoms": 0.708, "formation_energy_eV_per_atom": -1.663, "structure_is_by_analogy": true}, {"formula": "Cs2SeO4", "space_group": "Pnma", "share_of_atoms": 0.292, "formation_energy_eV_per_atom": -1.561, "structure_is_from": "the Materials Project"}], "energy_above_that_mixture_meV_per_atom": -20}, "structure": {"cell": {"a": 5.587, "c": 9.031}, "sites": [["Cs", "1a", 0, 0, 0], ["Pr", "1b", 0, 0, 0.5], ["Se", "2d", "1/3", "2/3", 0.2704], ["O", "2d", "1/3", "2/3", 0.0916], ["O", "6g", 0.0878, 0.3675, 0.3358]], "relaxed_in": "r²SCAN", "before_relaxation": {"source": "a calculated one from the Alexandria database", "space_group": "P-3", "cell": {"a": 5.695, "c": 9.244}, "sites": [["Cs", "1a", 0, 0, 0], ["Pr", "1b", 0, 0, 0.5], ["Se", "2d", "1/3", "2/3", 0.2757], ["O", "2d", "1/3", "2/3", 0.0977], ["O", "6g", 0.0963, 0.3636, 0.3398]]}}, "notes_on_the_results": {"notes": ["Through its 6 O, Pr shares corners with 6 Se. Through its 4 O, Se shares corners with 3 Pr. That count leaves out Cs.", "The crystal lies 49 meV per atom above another structure of this formula, one built by analogy with a form of RbPrSe₂O₈, in space group P2_1/c. That structure has a formation energy of −1.702 eV per atom and 16.9 Å³ per atom, and is listed with 48 atoms in its primitive cell. On its own mesh of k-points, that structure's gap is 4.6 eV in r²SCAN.", "The relaxed crystal is itself among the listed phases, one from Alexandria.", "No moments survive from a start with parallel spins.", "The band gap is direct, at Γ."]}, "run_times": {"relaxation_and_ground_state": ["The learned potential PET-OMat, first guess at the structure, which DFT may not use (12 atoms): 15 s on 4 vCPUs (Intel Xeon).", "Our DFT code, r²SCAN single point, 2 runs (12 atoms): 4 s (48 k-points, spin-polarised) and 6 s (196 k-points) on 16 vCPUs (AMD EPYC).", "Our DFT code, r²SCAN relaxation (12 atoms, 48 k-points, 7 steps): 11 s on 4 vCPUs (Intel Xeon).", "Our DFT code, r²SCAN single point with band energies, 2 runs (12 atoms, 48 k-points): 7 s (bands at 3 k-points) and 12 s (bands at 52 k-points) on 4 vCPUs (Intel Xeon 6975P-C).", "Together these used 5.7 vCPU-minutes."]}}